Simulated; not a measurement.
{"material": "Au(001) on RuSi(110) (caesium chloride structure)", "family": "metal films on silicides and a germanide", "design": {"metal": "Au(001)", "substrate": "RuSi(110)"}, "interface": "Au(001) on RuSi(110) (caesium chloride structure)", "metal_structure": "fcc", "model": "A clean film on a clean face, at 0 K. It is strained to a common cell with at least six of its atoms to a layer, and never to a smaller one or a multiple of that, even where the two lattices match, so it usually meets the face at many different sites. The work of adhesion is the work to part them, or twice the metal's surface energy if that is less. The contact angle follows from it by the Young–Dupré equation.", "method": "r²SCAN+rVV10 with PAW at 450 eV, in the DFT code. The learned potential PET-MAD searched for the face's reconstruction and the film's placing, and DFT relaxed the lowest that it found, with the ceramic's lower half held and the film's outer layers rigid. There is no dipole correction. The metal's surface energy is for the film's own strain, by r²SCAN+rVV10, with its own PAW datasets and a smooth cutoff centred on 420 eV. The crystal was strained in the plane as the film is, and its planes' spacing was relaxed. A slab of eight such planes, with one cell in the plane and so no room to reconstruct, was relaxed, and counted from that crystal. With no strain that method gives 1.38 J/m², against 1.39 at 450 eV in the DFT code. Each material's crystal, the ceramic's surface energy and an insulator's band edges were calculated once beforehand, and aren't among this design's timed runs. The crystals and edges are from the DFT code, and a surface energy whose method isn't given above is from the DFT code.", "check_against_measurements": {"summary": "No measurement of wetting was found for these crystals, so the values are unchecked. On insulating oxides and halides, the same method's changes were 0.73 J/m² off, against 0.84 for predicting none.", "properties": {}}, "caution": "Some of these results are doubtful; see the notes after them.", "work_of_adhesion_J_per_m2": 2.61, "work_to_part_J_per_m2": 2.63, "work_to_part_before_sides_relax_J_per_m2": 2.85, "work_to_part_by_PET_MAD_J_per_m2": 2.08, "given_back_as_sides_relax_J_per_m2": {"film": 0.19, "ceramic": 0.04}, "contact_angle_degrees": 0, "metal_surface_energy_J_per_m2": 1.3, "ceramic_surface_energy_mean_of_both_faces_J_per_m2": 2.08, "first_layer_above_highest_ceramic_atom_angstrom": 2.14, "first_layer_to_nearest_ceramic_atom": {"Au–Si": {"least_angstrom": 2.55, "mean_angstrom": 2.64, "film_atoms": 9, "film_atoms_near_the_least": 9, "near_means_within_angstrom": 0.35}, "Au–Ru": {"least_angstrom": 2.75, "mean_angstrom": 2.86, "film_atoms": 9, "film_atoms_near_the_least": 9, "near_means_within_angstrom": 0.35}}, "in_the_top_angstrom_of_a_cell_of_the_bare_face": "1 Si and 1 Ru", "area_angstrom2": 71.8, "film_principal_strains": [0.003, -0.0543], "angle_as_laid_between_film_shortest_in_plane_bond_and_face_shortest_repeat_degrees": 19.5, "k_mesh": [3, 3, 1], "crystals": ["RuSi is indexed in Pm-3m, with a = 2.908 Å, as DFT relaxed it. It started from the Materials Project's entry mp-381, which PET-MAD relaxed first."], "structure_relaxed_by_PET_MAD": {"cell_angstrom": [[-8.225, 2.908, 0.0], [0.0, -8.724, 0.0], [0.0, 0.0, 26.092]], "elements": ["Si", "Si", "Si", "Si", "Si", "Si", "Ru", "Ru", "Ru", "Ru", "Ru", "Ru", "Si", "Si", "Si", "Si", "Si", "Si", "Ru", "Ru", "Ru", "Ru", "Ru", "Ru", "Si", "Si", "Si", "Si", "Si", "Si", "Ru", "Ru", "Ru", "Ru", "Ru", "Ru", "Si", "Si", "Si", "Si", "Si", "Si", "Ru", "Ru", "Ru", "Ru", "Ru", "Ru", "Au", "Au", "Au", "Au", "Au", "Au", "Au", "Au", "Au", "Au", "Au", "Au", "Au", "Au", "Au", "Au", "Au", "Au", "Au", "Au", "Au", "Au", "Au", "Au", "Au", "Au", "Au", "Au", "Au", "Au", "Au", "Au", "Au", "Au", "Au", "Au"], "positions_angstrom": [[-2.054, -4.359, 5.5], [-6.166, -4.359, 5.5], [-2.054, -1.45, 5.5], [-6.166, -1.45, 5.5], [-2.054, -7.267, 5.5], [-6.166, 1.458, 5.5], [-8.225, -2.909, 5.63], [-4.112, -5.818, 5.63], [-8.225, -0.001, 5.63], [-4.112, -2.909, 5.63], [-8.225, 2.907, 5.63], [-4.112, -0.001, 5.63], [0.0, -4.362, 7.602], [-4.113, -4.362, 7.602], [0.0, -1.454, 7.602], [-4.113, -1.454, 7.602], [0.0, -7.27, 7.602], [-4.113, 1.454, 7.602], [-2.056, -5.816, 7.602], [-6.169, -5.816, 7.602], [-2.056, -2.908, 7.602], [-6.169, -2.908, 7.602], [-2.056, 0.0, 7.602], [-6.169, -0.0, 7.602], [-2.061, -4.37, 9.678], [-6.165, -4.355, 9.675], [-2.062, -1.468, 9.681], [-6.165, -1.434, 9.672], [-2.061, -7.289, 9.673], [-6.163, 1.464, 9.681], [-0.001, -5.816, 9.601], [-4.118, -5.816, 9.648], [0.001, -2.906, 9.611], [-4.104, -2.907, 9.65], [-0.001, -0.005, 9.608], [-4.115, -0.0, 9.651], [-8.223, -1.438, 11.679], [-4.115, -4.358, 11.762], [-8.225, 1.446, 11.711], [-4.118, -1.447, 11.819], [-8.225, -4.373, 11.666], [-4.093, -7.273, 11.806], [-2.026, -5.855, 11.627], [-6.208, -5.788, 11.647], [-2.011, -2.935, 11.656], [-6.199, -2.866, 11.621], [-2.025, -0.035, 11.647], [-6.205, 0.033, 11.658], [-10.953, -1.584, 13.977], [-10.972, 1.332, 14.066], [-10.796, -4.493, 14.06], [-8.226, -2.902, 13.784], [-8.258, 0.006, 13.93], [-8.153, -5.84, 13.875], [-5.535, -4.224, 13.961], [-13.806, 1.581, 14.066], [-13.638, -4.232, 14.031], [-14.032, -2.354, 16.416], [-12.874, 0.184, 16.299], [-12.219, 2.915, 16.242], [-11.272, -3.162, 16.392], [-10.101, -0.643, 16.367], [-9.431, 1.986, 16.322], [-8.537, -4.195, 16.277], [-7.42, -1.721, 16.275], [-6.769, 0.908, 16.34], [-12.118, -1.472, 18.542], [-11.204, 1.113, 18.542], [-10.291, -5.026, 18.542], [-9.377, -2.441, 18.542], [-8.463, 0.144, 18.542], [-7.549, -5.996, 18.542], [-6.635, -3.411, 18.542], [-13.946, 2.082, 18.542], [-13.032, -4.057, 18.542], [-13.946, -2.28, 20.592], [-13.032, 0.305, 20.592], [-12.118, 2.89, 20.592], [-11.204, -3.249, 20.592], [-10.291, -0.664, 20.592], [-9.377, 1.921, 20.592], [-8.463, -4.218, 20.592], [-7.549, -1.633, 20.592], [-6.635, 0.952, 20.592]]}, "structure_relaxed_by_DFT": {"cell_angstrom": [[-8.225, 2.908, 0.0], [0.0, -8.724, 0.0], [0.0, 0.0, 26.092]], "elements": ["Si", "Si", "Si", "Si", "Si", "Si", "Ru", "Ru", "Ru", "Ru", "Ru", "Ru", "Si", "Si", "Si", "Si", "Si", "Si", "Ru", "Ru", "Ru", "Ru", "Ru", "Ru", "Si", "Si", "Si", "Si", "Si", "Si", "Ru", "Ru", "Ru", "Ru", "Ru", "Ru", "Si", "Si", "Si", "Si", "Si", "Si", "Ru", "Ru", "Ru", "Ru", "Ru", "Ru", "Au", "Au", "Au", "Au", "Au", "Au", "Au", "Au", "Au", "Au", "Au", "Au", "Au", "Au", "Au", "Au", "Au", "Au", "Au", "Au", "Au", "Au", "Au", "Au", "Au", "Au", "Au", "Au", "Au", "Au", "Au", "Au", "Au", "Au", "Au", "Au"], "positions_angstrom": [[-2.054, -4.359, 5.5], [-6.166, -4.359, 5.5], [-2.054, -1.45, 5.5], [-6.166, -1.45, 5.5], [-2.054, -7.267, 5.5], [-6.166, 1.458, 5.5], [-8.225, -2.909, 5.63], [-4.112, -5.818, 5.63], [-8.225, -0.001, 5.63], [-4.112, -2.909, 5.63], [-8.225, 2.907, 5.63], [-4.112, -0.001, 5.63], [0.0, -4.362, 7.602], [-4.113, -4.362, 7.602], [0.0, -1.454, 7.602], [-4.113, -1.454, 7.602], [0.0, -7.27, 7.602], [-4.113, 1.454, 7.602], [-2.056, -5.816, 7.602], [-6.169, -5.816, 7.602], [-2.056, -2.908, 7.602], [-6.169, -2.908, 7.602], [-2.056, 0.0, 7.602], [-6.169, 0.0, 7.602], [-2.058, -4.37, 9.668], [-6.164, -4.351, 9.666], [-2.062, -1.466, 9.668], [-6.162, -1.432, 9.662], [-2.056, -7.287, 9.662], [-6.158, 1.466, 9.672], [0.002, -5.815, 9.591], [-4.112, -5.816, 9.639], [0.002, -2.903, 9.601], [-4.106, -2.906, 9.639], [0.002, -0.004, 9.6], [-4.111, 0.001, 9.641], [-8.219, -1.423, 11.662], [-4.115, -4.358, 11.736], [-8.219, 1.449, 11.704], [-4.124, -1.444, 11.828], [-8.221, -4.385, 11.659], [-4.071, -7.28, 11.794], [-2.019, -5.854, 11.612], [-6.192, -5.79, 11.631], [-2.022, -2.929, 11.635], [-6.196, -2.865, 11.608], [-2.025, -0.031, 11.633], [-6.194, 0.031, 11.637], [-10.986, -1.645, 13.947], [-11.004, 1.275, 14.059], [-10.671, -4.563, 14.105], [-8.23, -2.888, 13.753], [-8.312, 0.002, 13.9], [-8.044, -5.853, 13.874], [-5.542, -4.155, 13.951], [-13.841, 1.654, 14.084], [-13.523, -4.166, 14.019], [-14.098, -2.361, 16.345], [-12.84, 0.158, 16.228], [-12.232, 2.913, 16.194], [-11.336, -3.133, 16.325], [-10.062, -0.651, 16.269], [-9.433, 1.986, 16.236], [-8.594, -4.182, 16.212], [-7.394, -1.752, 16.219], [-6.796, 0.886, 16.209], [-12.126, -1.476, 18.42], [-11.212, 1.109, 18.42], [-10.299, -5.031, 18.42], [-9.385, -2.446, 18.42], [-8.471, 0.139, 18.42], [-7.557, -6.0, 18.42], [-6.643, -3.415, 18.42], [-13.954, 2.078, 18.42], [-13.04, -4.061, 18.42], [-13.954, -2.284, 20.47], [-13.04, 0.301, 20.47], [-12.126, 2.886, 20.47], [-11.212, -3.254, 20.47], [-10.299, -0.669, 20.47], [-9.385, 1.916, 20.47], [-8.471, -4.223, 20.47], [-7.557, -1.638, 20.47], [-6.643, 0.947, 20.47]]}, "work_of_adhesion_is_capped": "The calculated work to part is larger than the metal's own work of cohesion, so the work of adhesion is the latter. The work to part is the interface's, and a margin of under about 0.1 J/m² doesn't settle which would break first.", "notes_on_the_results": {"warnings": ["The first layer's atoms have moved sideways against one another by 0.7 Å in rms, so that layer has turned or rearranged under the rest of the film, and the results are for that structure. In PET-MAD this placing takes 2.08 J/m² to part, against a median of 2.02 for all 16.", "To fit the cell, the film's area is reduced by over 5%. The metal's surface energy is that strained film's. The comparison with measurements used unstrained ones, so it doesn't test this one.", "The work to part, the contact angle and any cap on the work of adhesion are the strained film's too. A thick film or a drop would shed the strain, and its values would need a less strained cell."]}, "run_times": ["search of a film's placings with PET-MAD (84 atoms): 58 s on 16 vCPUs (AMD EPYC).", "r²SCAN+rVV10 relaxation of a slab, 5 runs (36 to 84 atoms): 42 to 255 s each on 16 vCPUs (AMD EPYC, Intel Xeon).", "r²SCAN+rVV10 relaxation of a metal's crystal and slab, 2 runs (8 atoms): 31 to 34 s each on 16 vCPUs (AMD EPYC, Intel Xeon)."]}